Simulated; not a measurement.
{"formula": "HfZrTiNi4As4", "space_group": "Pm", "property": "orbital make-up of the electronic states", "method": {"name": "r²SCAN, with Löwdin's projections of the states", "program": "our DFT code", "known_error": "In our tests on 61 crystals, our DFT code and VASP agreed within 0.05 eV on a centre and 1 point on a share nine times in ten, but another choice of orbitals often changes a share by 10 to 60% of itself, and typically moves a centre by 0.1 eV, or by 0.3 for an early metal's d and 0.7 for a metal's p."}, "notes": ["Our DFT code projects the states on free atoms' orbitals, made orthogonal by Löwdin's method, and our own script averages over energy, so counts and shares are approximate.", "A shell's centre is the mean energy of the middle 80% of its filled states, over all its element's atoms, and its marks are the means around their 10% and 90% points. Its count includes its share of the bonds, so a formally empty shell has one too.", "Energies are from the Fermi level, and states are counted down to −12 eV, or −17 for Hf 5d, Zr 4d, Ti 3d, As 4s and As 4p. A shell may have gaps between its marks, so its centre is a mean and needn't be a level. Weight in a distant band can pull a mark far out, and the centre too.", "Densities of states are of both spins, and are converged to about 5%, except beside narrow peaks and in dips. Those at the Fermi level are averaged over about 0.1 eV, so beside a steep edge they take in its tail.", "The rest of the states lies in shells that aren't named, such as most elements' outer s, or in no orbital, as between the atoms. Most metals' empty p shells aren't projected on, so their neighbours' counts and shares take in part of that weight.", "These states are calculated without spin–orbit coupling, which would split Hf 5d."], "structure": {"cell": {"a": 6.288, "b": 3.759, "c": 7.168, "beta": 90.01}, "sites": [["Hf", "1a", 0, 0, 0], ["Zr", "1b", 0.0612, 0.5, 0.6201], ["Ti", "1a", 0.5093, 0, 0.1284], ["Ni", "1a", 0.3887, 0, 0.7504], ["Ni", "1a", 0.9088, 0, 0.3686], ["Ni", "1b", 0.1645, 0.5, 0.2497], ["Ni", "1b", 0.6819, 0.5, 0.8728], ["As", "1a", 0.3037, 0, 0.4259], ["As", "1a", 0.7554, 0, 0.6793], ["As", "1b", 0.3052, 0.5, 0.9393], ["As", "1b", 0.7744, 0.5, 0.2089]], "relaxed_in": "r²SCAN", "starting_structure": "a calculated one from the Open Quantum Materials Database"}, "values": {"filled_shells": {"Hf 5d": {"electrons_per_atom": 3.2, "centre_eV": -3.31, "lower_mark_eV": null, "upper_mark_eV": -0.7}, "Zr 4d": {"electrons_per_atom": 3.2, "centre_eV": -3.12, "lower_mark_eV": -7.9, "upper_mark_eV": -0.8}, "Ti 3d": {"electrons_per_atom": 3.0, "centre_eV": -2.37, "lower_mark_eV": -6.4, "upper_mark_eV": -0.6}, "Ni 3d": {"electrons_per_atom": 8.9, "centre_eV": -2.33, "lower_mark_eV": -4.2, "upper_mark_eV": -1.1}, "As 4s": {"electrons_per_atom": 1.6, "centre_eV": -12.28, "lower_mark_eV": -13.2, "upper_mark_eV": -8.5}, "As 4p": {"electrons_per_atom": 3.8, "centre_eV": -4.48, "lower_mark_eV": -6.6, "upper_mark_eV": -1.6}}, "states_at_the_fermi_level_per_eV_per_atom": 0.17, "mean_states_per_eV_per_atom_in_ranges_from_the_fermi_level": {"−1.5 to 0 eV": 0.65, "−0.3 to 0 eV": 0.17, "0 to 0.3 eV": 0.54, "0 to 1.5 eV": 0.58}, "shares_at_the_fermi_level_percent": {"Ni 3d": 36, "Ti 3d": 21, "As 4p": 14, "Zr 4d": 13, "Hf 5d": 11, "As 4s": 1, "the rest": 4}, "states_at_the_fermi_level_per_eV_per_atom_of_its_element": {"Hf 5d": 0.2, "Zr 4d": 0.23, "Ti 3d": 0.39, "Ni 3d": 0.16, "As 4s": 0.005, "As 4p": 0.063}}, "ground_state": {"method": "r²SCAN", "program": "our DFT code", "energy_above_hull_meV_per_atom": 14, "magnetic_order": "none"}, "notes_on_the_results": {"notes": ["Part of Hf 5d lies far down, among the s bands, which pull its lower mark down to −8.8 eV, so that isn't given as a value.", "Within 1.5 eV of the Fermi level the density of states, per eV and atom and averaged over about 0.1 eV, is highest (1.06) at −0.70 eV. Within 1.5 eV of the Fermi level it is lowest (0.14) at −0.05 eV."]}, "run_times": {"this_property": ["Our DFT code, r²SCAN single point with density of states (11 atoms, 300 k-points, 1,782-point k-mesh for the density of states): 97 s on 16 vCPUs (Intel Xeon)."]}}